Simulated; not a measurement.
{"formula": "Ti3V2Zn", "space_group": "P4/mmm", "property": "electric field gradients and quadrupole couplings", "method": {"name": "r²SCAN", "program": "dft", "known_error": "In our tests on 74 crystals, none a known magnet or with a U, 83 quadrupole couplings lay typically 10% from the measured ones, but small ones can be far off, and in four salts with nearly degenerate d orbitals Fe's Mössbauer splittings were mostly 1.6 to 3 times too large."}, "notes": ["The gradients are for atoms at rest. Vzz is the tensor's principal value of largest size. A coupling is the size of eQVzz/h, for the isotope's tabulated quadrupole moment Q (Stone, IAEA, INDC(NDS)-0833, 2021). A site's number counts its element's sites in the structure's order.", "The gradients are those of the magnetic state, whose order, uneven filling of the orbitals or slight distortion can give a site a gradient or an asymmetry that the structure's symmetry forbids. Where it makes a site's atoms differ, the largest is given. An NQR line leaves out the hyperfine field of that order, which would split it.", "The remaining notes are on the crystal's structure and ground state.", "r²SCAN can give a metal moments that are too large, or that the real one lacks, and can choose the wrong order.", "r²SCAN's large moments on V made several metals' volumes over 5% too large in our tests."], "caution": "Some of these results are doubtful; see the notes after them.", "structure": {"cell": {"a": 3.171, "c": 9.484}, "sites": [["Ti", "1a", 0, 0, 0], ["Ti", "2g", 0, 0, 0.3363], ["V", "2h", 0.5, 0.5, 0.1674], ["Zn", "1d", 0.5, 0.5, 0.5]], "relaxed_in": "r²SCAN", "starting_structure": "a calculated one from the Alexandria database"}, "values": {"sites": {"Ti1": {"Vzz_1e21_V_per_m2": 0.84, "asymmetry": 0.0, "isotope": "49Ti", "quadrupole_coupling_size_MHz": 5.0, "highest_NQR_line_MHz": 1.07}, "Ti2": {"Vzz_1e21_V_per_m2": -0.66, "asymmetry": 0.0, "isotope": "49Ti", "quadrupole_coupling_size_MHz": 3.94, "highest_NQR_line_MHz": 0.844}, "V": {"Vzz_1e21_V_per_m2": 1.16, "asymmetry": 0.0, "Vzz_axis": "along c", "isotope": "51V", "quadrupole_coupling_size_MHz": 1.46, "highest_NQR_line_MHz": 0.314}, "Zn": {"Vzz_1e21_V_per_m2": -1.31, "asymmetry": 0.0, "isotope": "67Zn", "quadrupole_coupling_size_MHz": 3.88, "highest_NQR_line_MHz": 1.16}}}, "ground_state": {"method": "r²SCAN", "program": "dft", "energy_above_hull_meV_per_atom": 0, "magnetic_order": "antiferromagnetic"}, "notes_on_the_results": {"notes": ["By Löwdin's projections, V's d orbitals hold 3.89 electrons, and dxy + dx²−y² − (dxz + dyz)/2 − dz² is 0.00, with z along the axis of Vzz. These counts move charge from anions to cations, so they compare only between sites with like neighbours, and to about 0.03 electron. A positive imbalance makes Vzz more positive, but uneven p orbitals, which aren't counted, often outweigh it.", "At Ti1, Ti2 and Zn, a coarser mesh of k-points may change the gradient by up to a quarter, or by 0.04 × 10²¹ V/m² where it is small."]}, "run_times": {"this_property": ["r²SCAN single point with electric field gradients, 2 runs (12 atoms, spin-polarised): 16 s (968 k-points) and 17 s (486 k-points) on 16 vCPUs (AMD EPYC).", "r²SCAN single point (12 atoms, 486 k-points, spin-polarised): 19 s on 16 vCPUs (AMD EPYC).", "Together these used 14 vCPU-minutes."]}}